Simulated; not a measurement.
{"formula": "NiZnSb", "space_group": "F-43m", "property": "phonon spectrum", "method": {"name": "harmonic phonons by finite displacements in r²SCAN", "program": "The DFT code for the forces and phonopy 4.13 for the interpolation, with our own scripts for the force constants and sums", "known_error": "In our tests on crystals that r²SCAN makes metals without moments, the entropy at 298 K was typically 2% from the measured one and at worst 13% too low (13 crystals), the highest optical frequency at Γ, without any longitudinal shift, typically 4% and at worst 14% (14), and the zone's boundary wasn't tested."}, "notes": ["The force constants are from frozen waves at 6 distinct wavevectors, on a superlattice that is at least 11 Å across.", "The electrons are smeared by 0.15 eV, which weakens any anomaly that comes from the Fermi surface.", "The sums over the modes are given whether or not the crystal survives to each temperature, and leave out anharmonicity, thermal expansion and the electrons' part.", "The k-points can move a metal's low modes far: in our tests a denser mesh raised one by half in one metal, and made a large imaginary one real in another.", "An instability that the Fermi surface causes between the calculated wavevectors could be missed, as could a weak one to a uniform strain.", "The Debye temperature is that of a Debye spectrum with the same mean frequency, and can lie far from the usual one, which rests on the sound waves.", "The dispersion's lines are in the reciprocal axes of the conventional cell, and run from Γ up to the wave that doubles the primitive cell. A point with * is interpolated, which is least sure for the lowest branches, and can make a real mode imaginary.", "The values leave out spin–orbit coupling."], "values": {"has_imaginary_modes": false, "highest_frequency_cm-1": 222, "optical_frequencies_at_gamma_cm-1": [139, 139, 139, 210, 210, 210], "frequencies_at_zone_boundary_cm-1": {"L": [69, 69, 135, 135, 145, 161, 213, 214, 214], "X": [101, 101, 109, 113, 113, 172, 202, 218, 218]}, "dispersion_cm-1": {"(ζ, 0, 0)": {"ζ = 0": [0, 0, 0, 139, 139, 139, 210, 210, 210], "ζ = 1/4*": [34, 34, 64, 138, 138, 139, 210, 210, 210], "ζ = 1/2": [64, 64, 117, 133, 133, 133, 211, 212, 212], "ζ = 3/4*": [87, 87, 118, 123, 123, 155, 207, 216, 216], "ζ = 1": [101, 101, 109, 113, 113, 172, 202, 218, 218]}, "(ζ, ζ, 0)": {"ζ = 0": [0, 0, 0, 139, 139, 139, 210, 210, 210], "ζ = 1/4*": [42, 48, 88, 135, 138, 139, 209, 210, 212], "ζ = 1/2": [75, 89, 120, 130, 134, 150, 203, 214, 218], "ζ = 3/4*": [100, 107, 110, 116, 126, 171, 198, 218, 219], "ζ = 1": [101, 101, 109, 113, 113, 172, 202, 218, 218]}, "(ζ, ζ, ζ)": {"ζ = 0": [0, 0, 0, 139, 139, 139, 210, 210, 210], "ζ = 1/8*": [27, 27, 58, 139, 139, 139, 210, 210, 211], "ζ = 1/4*": [49, 49, 108, 137, 137, 139, 210, 210, 212], "ζ = 3/8*": [63, 63, 135, 135, 141, 147, 212, 212, 213], "ζ = 1/2": [69, 69, 135, 135, 145, 161, 213, 214, 214]}}, "density_of_states": {"bin_width_cm-1": 20, "percent_of_modes": [0, 1, 2, 7, 9, 12, 25, 6, 4, 2, 30, 1]}, "mean_frequency_cm-1": 148, "mean_frequency_by_element_cm-1": {"Ni": 180, "Zn": 130, "Sb": 133}, "debye_temperature_of_the_mean_frequency_K": 283, "widest_gap_cm-1": 23, "branch_groups": [{"branches": 6, "range_cm-1": [0, 174], "kinetic_energy_percent": {"Zn": 46, "Sb": 40, "Ni": 14}}, {"branches": 3, "range_cm-1": [197, 222], "kinetic_energy_percent": {"Ni": 71, "Sb": 20}}], "zero_point_energy_meV_per_atom": 27.4, "vibrational_free_energy_meV_per_atom": {"50 K": 27, "100 K": 23, "200 K": 2, "298 K": -30, "600 K": -172, "1000 K": -419}, "vibrational_entropy_J_per_K_mol_atoms": {"50 K": 3.6, "100 K": 12.5, "200 K": 26.5, "298 K": 35.8, "600 K": 52.8, "1000 K": 65.5}, "isochoric_heat_capacity_J_per_K_mol_atoms": {"50 K": 8.1, "100 K": 17.2, "200 K": 22.5, "298 K": 23.8, "600 K": 24.7, "1000 K": 24.8}, "isochoric_specific_heat_at_298_K_J_per_g_K": 0.291, "mean_on_site_force_constant_N_per_m": {"Ni": 121, "Zn": 69, "Sb": 145}, "rms_displacement_along_one_axis_at_298_K_Å": {"Ni": 0.087, "Zn": 0.096, "Sb": 0.078}, "rms_displacement_along_one_axis_at_0_K_Å": {"Ni": 0.044, "Zn": 0.047, "Sb": 0.035}}, "structure": {"cell": {"a": 5.882}, "sites": [["Ni", "4a", 0, 0, 0], ["Zn", "4c", 0.25, 0.25, 0.25], ["Sb", "4d", 0.75, 0.75, 0.75]], "relaxed_in": "r²SCAN", "starting_structure": "a calculated one from the Materials Project"}, "ground_state": {"method": "r²SCAN", "program": "dft", "energy_above_hull_meV_per_atom": 0, "magnetic_order": "none"}, "notes_on_the_results": {"notes": ["The zone's boundary is listed only where a wave doubles the cell. The softest mode there has 48% of its kinetic energy on Sb, 33% on Ni and 20% on Zn, and moves the atoms mostly across the wavevector. Ni moves furthest."]}, "run_times": {"this_property": ["r²SCAN single point (3 atoms, 3,456 k-points): 12 s on 4 vCPUs (AMD EPYC).", "r²SCAN single point, 14 runs: from 18 s (3 atoms, 3,456 k-points) to 2.0 min (12 atoms, 864 k-points) on 16 vCPUs (AMD EPYC), summing to 13 min.", "phonopy, phonon spectrum and thermal properties from given force constants (3 atoms): 2 s on 4 vCPUs (AMD EPYC).", "phonopy, phonon density of states from given force constants (3 atoms): 2 s on 4 vCPUs (AMD EPYC).", "phonopy, phonon dispersion from given force constants (3 atoms): 2 s on 4 vCPUs (AMD EPYC).", "Together these used 3.6 vCPU-hours."]}}